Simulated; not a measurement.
{"formula": "NbO(PO4)", "space_group": "Pna2_1", "property": "effective masses", "method": {"name": "r²SCAN without spin–orbit coupling or phonons, as the bare bands' conductivity masses, averaged over each edge's carriers at 300 K", "program": "The DFT code and BoltzTraP2 26.3.1", "known_error": "We have no test on bands as narrow as its holes', whose masses depend strongly on the functional, and whose real carriers often hop as small polarons, while in our tests the electrons' masses of 12 semiconductors were 8% off HSE06's."}, "notes": ["A carrier's mass is the harmonic mean over directions.", "The distance to the next band is the least at one k-point, among the states within 0.1 eV of the edge.", "Coordinates of k are in the reciprocal axes of the conventional cell.", "The remaining notes are on the crystal's structure and ground state.", "The gap in r²SCAN is typically 20 to 30% too narrow, by our tests."], "values": {"electron_mass_mₑ": 1.1, "electron_masses_by_direction_mₑ": {"along c": 0.37, "along b": 28, "along a": 49}, "electron_density_of_states_mass_mₑ": 3.8, "effective_density_of_conduction_states_at_300_K_per_cm3": 1.8e+20, "conduction_bottom_at": "Γ", "distance_to_the_next_conduction_band_eV": 0.0, "hole_mass_mₑ": 3.0, "hole_masses_by_direction_mₑ": {"along c": 1.4, "along b": 4.4, "along a": 17}, "hole_density_of_states_mass_mₑ": 6.4, "effective_density_of_valence_states_at_300_K_per_cm3": 4.1e+20, "valence_top_at": "zone-boundary point k = (0.5, 0.5, 0)", "distance_to_the_next_valence_band_eV": 0.0}, "structure": {"cell": {"a": 11.329, "b": 6.703, "c": 5.35}, "sites": [["Nb", "4a", 0.0624, 0.1676, 0], ["P", "4a", 0.154, 0.4716, 0.4895], ["O", "4a", 0.005, 0.017, 0.2723], ["O", "4a", 0.082, 0.6652, 0.5008], ["O", "4a", 0.1221, 0.3363, 0.7078], ["O", "4a", 0.1329, 0.3696, 0.2394], ["O", "4a", 0.2147, 0.0272, 0.0063]], "relaxed_in": "r²SCAN", "starting_structure": "a calculated one from the Materials Project"}, "ground_state": {"method": "r²SCAN", "program": "dft", "energy_above_hull_meV_per_atom": 0, "magnetic_order": "none"}, "notes_on_the_results": {"notes": ["Two bands meet at the valence top."]}, "run_times": {"this_property": ["r²SCAN single point with band energies, 6 runs (28 atoms, 24 k-points): from 15 s (bands at 36 k-points) to 55 s (bands at 320 k-points) on 16 vCPUs (AMD EPYC), summing to 3.9 min.", "r²SCAN single point with band energies (28 atoms, 24 k-points, bands at 1 k-point): 16 s on 4 vCPUs (AMD EPYC).", "BoltzTraP2, band interpolation and Boltzmann transport (28 atoms, 12 bands, 665 irreducible k-points): 26 s on 4 vCPUs (AMD EPYC).", "Together these used 64 vCPU-minutes."]}}